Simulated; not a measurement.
{"formula": "C16H16CaO5S", "space_group": "Cmc2_1", "property": "electric field gradients and quadrupole couplings", "method": {"name": "r²SCAN+rVV10", "program": "dft", "known_error": "In our tests on 74 crystals, 83 quadrupole couplings of various elements lay typically 10% from the measured ones, and within 25% four times in five, though small ones can be far off."}, "notes": ["The gradients are for atoms at rest. Vzz is the tensor's principal value of largest size. A coupling is the size of eQVzz/h, for the isotope's tabulated quadrupole moment Q (Stone, IAEA, INDC(NDS)-0833, 2021). A site's number counts its element's sites in the structure's order.", "Our tests had no ²H. Where water or a CH₃, NH₃ or NH₄ group turns, a measured coupling is an average, and can be far smaller.", "The remaining notes are on the crystal's structure and ground state.", "The gap in r²SCAN+rVV10 is typically 20 to 30% too narrow, by our tests."], "values": {"sites": {"Ca": {"Vzz_1e21_V_per_m2": -1.44, "asymmetry": 0.79, "isotope": "43Ca", "quadrupole_coupling_size_MHz": 1.42, "highest_NQR_line_MHz": 0.285}, "H1": {"Vzz_1e21_V_per_m2": 2.74, "asymmetry": 0.04, "isotope": "2H", "quadrupole_coupling_size_MHz": 0.189, "highest_NQR_line_MHz": 0.144}, "H2": {"Vzz_1e21_V_per_m2": 2.64, "asymmetry": 0.04, "isotope": "2H", "quadrupole_coupling_size_MHz": 0.182, "highest_NQR_line_MHz": 0.139}, "H3": {"Vzz_1e21_V_per_m2": 2.79, "asymmetry": 0.05, "isotope": "2H", "quadrupole_coupling_size_MHz": 0.193, "highest_NQR_line_MHz": 0.147}, "H4": {"Vzz_1e21_V_per_m2": 2.91, "asymmetry": 0.04, "isotope": "2H", "quadrupole_coupling_size_MHz": 0.201, "highest_NQR_line_MHz": 0.153}, "H5": {"Vzz_1e21_V_per_m2": 2.89, "asymmetry": 0.03, "isotope": "2H", "quadrupole_coupling_size_MHz": 0.199, "highest_NQR_line_MHz": 0.151}, "H6": {"Vzz_1e21_V_per_m2": 2.9, "asymmetry": 0.05, "isotope": "2H", "quadrupole_coupling_size_MHz": 0.201, "highest_NQR_line_MHz": 0.153}, "H7": {"Vzz_1e21_V_per_m2": 2.87, "asymmetry": 0.05, "isotope": "2H", "quadrupole_coupling_size_MHz": 0.198, "highest_NQR_line_MHz": 0.151}, "H8": {"Vzz_1e21_V_per_m2": 2.86, "asymmetry": 0.05, "isotope": "2H", "quadrupole_coupling_size_MHz": 0.198, "highest_NQR_line_MHz": 0.151}, "C1": {"Vzz_1e21_V_per_m2": 2.34, "asymmetry": 0.13}, "C2": {"Vzz_1e21_V_per_m2": 3.76, "asymmetry": 0.31}, "C3": {"Vzz_1e21_V_per_m2": 2.55, "asymmetry": 0.4}, "C4": {"Vzz_1e21_V_per_m2": 3.5, "asymmetry": 0.06}, "C5": {"Vzz_1e21_V_per_m2": 3.35, "asymmetry": 0.04}, "C6": {"Vzz_1e21_V_per_m2": 3.09, "asymmetry": 0.1}, "C7": {"Vzz_1e21_V_per_m2": 2.92, "asymmetry": 0.12}, "C8": {"Vzz_1e21_V_per_m2": 3.28, "asymmetry": 0.12}, "O1": {"Vzz_1e21_V_per_m2": 16.7, "asymmetry": 0.1, "Vzz_axis": "towards a neighbouring S", "isotope": "17O", "quadrupole_coupling_size_MHz": 10.3, "highest_NQR_line_MHz": 3.09}, "O2": {"Vzz_1e21_V_per_m2": -11.9, "asymmetry": 0.72, "Vzz_axis": "at 88° to its shortest bond (to C)", "isotope": "17O", "quadrupole_coupling_size_MHz": 7.37, "highest_NQR_line_MHz": 2.04}, "O3": {"Vzz_1e21_V_per_m2": -12.7, "asymmetry": 0.44, "Vzz_axis": "at 87° to its shortest bond (to C)", "isotope": "17O", "quadrupole_coupling_size_MHz": 7.89, "highest_NQR_line_MHz": 2.28}, "S": {"Vzz_1e21_V_per_m2": -20.4, "asymmetry": 0.42, "isotope": "33S", "quadrupole_coupling_size_MHz": 34.2, "highest_NQR_line_MHz": 17.6}}}, "structure": {"cell": {"a": 24.606, "b": 9.43, "c": 6.84}, "sites": [["Ca", "4a", 0, 0.0609, 0.0113], ["H", "8b", 0.0519, 0.3948, 0.1508], ["H", "8b", 0.0518, 0.4733, 0.8431], ["H", "8b", 0.0924, 0.3693, 0.3632], ["H", "8b", 0.1322, 0.0269, 0.4807], ["H", "8b", 0.1431, 0.4119, 0.8071], ["H", "8b", 0.2087, 0.1048, 0.2698], ["H", "8b", 0.2173, 0.4956, 0.5893], ["H", "8b", 0.2515, 0.3387, 0.3249], ["C", "8b", 0.0546, 0.414, 0.3074], ["C", "8b", 0.0848, 0.1688, 0.7734], ["C", "8b", 0.1328, 0.215, 0.6554], ["C", "8b", 0.1517, 0.1282, 0.5047], ["C", "8b", 0.1574, 0.3462, 0.688], ["C", "8b", 0.1944, 0.1724, 0.387], ["C", "8b", 0.1993, 0.3918, 0.5671], ["C", "8b", 0.2181, 0.3046, 0.4173], ["O", "4a", 0, 0.1739, 0.3393], ["O", "8b", 0.0599, 0.0575, 0.7189], ["O", "8b", 0.0703, 0.2383, 0.9211], ["S", "4a", 0, 0.3225, 0.4248]], "relaxed_in": "r²SCAN+rVV10", "starting_structure": "a measured one from the Crystallography Open Database"}, "ground_state": {"method": "r²SCAN+rVV10", "program": "dft", "energy_above_hull_meV_per_atom": 155, "magnetic_order": "none"}, "notes_on_the_results": {"notes": ["By Löwdin's projections, O1's p orbital along the axis of Vzz holds 1.36 electrons, and the two across it 1.81 each on average; O2's p orbital along the axis of Vzz holds 1.81 electrons, and the two across it 1.52 each on average; O3's p orbital along the axis of Vzz holds 1.82 electrons, and the two across it 1.51 each on average. These counts move charge from anions to cations, so they compare only between sites with like neighbours, and to about 0.03 electron. In our tests such counts followed large changes of a gradient, but not always those of about 10%.", "The remaining notes are on the crystal's structure and ground state.", "Its volume ends 6% smaller than in the measured structure from which it began. The calculation leaves out thermal and zero-point expansion."]}, "run_times": {"this_property": ["r²SCAN+rVV10 single point with electric field gradients (78 atoms, 48 k-points): 32 s on 16 vCPUs (AMD EPYC).", "r²SCAN+rVV10 single point (78 atoms, 48 k-points): 49 s on 16 vCPUs (AMD EPYC).", "Together these used 22 vCPU-minutes."]}}